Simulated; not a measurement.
{"formula": "Ta2Nb10InSn3", "space_group": "Pmmm", "property": "electric field gradients and quadrupole couplings", "method": {"name": "r²SCAN", "program": "dft", "known_error": "In our tests on 74 crystals, 83 quadrupole couplings of various elements lay typically 10% from the measured ones, and within 25% four times in five, though small ones can be far off."}, "notes": ["The gradients are for atoms at rest. Vzz is the tensor's principal value of largest size. A coupling is the size of eQVzz/h, for the isotope's tabulated quadrupole moment Q (Stone, IAEA, INDC(NDS)-0833, 2021). A site's number counts its element's sites in the structure's order.", "Spin–orbit coupling is left out, which can move the gradients at and beside Ta, In and Sn. In our tests it moved some heavy elements' by next to nothing, and Bi's in Bi₂Se₃ by over half."], "caution": "Some of these results are doubtful; see the notes after them.", "values": {"sites": {"Ta": {"Vzz_1e21_V_per_m2": -4.85, "asymmetry": 0.95, "isotope": "181Ta", "quadrupole_coupling_size_MHz": 372, "highest_NQR_line_MHz": 71.9}, "Nb1": {"Vzz_1e21_V_per_m2": 3.03, "asymmetry": 0.36, "isotope": "93Nb", "quadrupole_coupling_size_MHz": 23.4, "highest_NQR_line_MHz": 3.86}, "Nb2": {"Vzz_1e21_V_per_m2": 6.6, "asymmetry": 0.41, "isotope": "93Nb", "quadrupole_coupling_size_MHz": 51.0, "highest_NQR_line_MHz": 8.39}, "Nb3": {"Vzz_1e21_V_per_m2": 10.6, "asymmetry": 0.21, "isotope": "93Nb", "quadrupole_coupling_size_MHz": 82.0, "highest_NQR_line_MHz": 13.6}, "Nb4": {"Vzz_1e21_V_per_m2": 7.39, "asymmetry": 0.48, "isotope": "93Nb", "quadrupole_coupling_size_MHz": 57.2, "highest_NQR_line_MHz": 9.35}, "In": {"Vzz_1e21_V_per_m2": -0.8, "asymmetry": 0.05, "Vzz_axis": "along a", "isotope": "115In", "quadrupole_coupling_size_MHz": 14.9, "highest_NQR_line_MHz": 2.48}, "Sn1": {"Vzz_1e21_V_per_m2": 2.21, "asymmetry": 0.89}, "Sn2": {"Vzz_1e21_V_per_m2": 1.73, "asymmetry": 0.39}}}, "structure": {"cell": {"a": 5.286, "b": 5.371, "c": 10.516}, "sites": [["Ta", "2m", 0, 0.2504, 0], ["Nb", "2n", 0, 0.2513, 0.5], ["Nb", "2s", 0.5, 0, 0.1238], ["Nb", "2s", 0.5, 0, 0.3782], ["Nb", "4x", 0.2408, 0.5, 0.2483], ["In", "1h", 0.5, 0.5, 0.5], ["Sn", "1f", 0.5, 0.5, 0], ["Sn", "2q", 0, 0, 0.25]], "relaxed_in": "r²SCAN", "starting_structure": "a calculated one, made by putting other elements into a structure from the Materials Project or the Crystallography Open Database and relaxing it with the learned potential PET-OMat"}, "ground_state": {"method": "r²SCAN", "program": "dft", "energy_above_hull_meV_per_atom": 33, "magnetic_order": "none"}, "notes_on_the_results": {"notes": ["By Löwdin's projections, In's p orbital along the axis of Vzz holds 0.86 electrons, and the two across it 0.86 each on average. These counts move charge from anions to cations, so they compare only between sites with like neighbours, and to about 0.03 electron. In our tests an imbalance of under 0.2 electron followed the gradient poorly.", "At Ta, Nb1, Nb2, Nb3, Nb4, Sn1 and Sn2, a coarser mesh of k-points may change the gradient by up to a quarter, or by 0.04 × 10²¹ V/m² where it is small.", "Where the asymmetry is near 1, Vzz's sign and axis say little."]}, "run_times": {"this_property": ["r²SCAN single point with electric field gradients, 2 runs (16 atoms): 15 s (294 k-points) and 25 s (648 k-points) on 16 vCPUs (AMD EPYC).", "r²SCAN single point (16 atoms, 294 k-points): 20 s on 16 vCPUs (AMD EPYC).", "Together these used 16 vCPU-minutes."]}}